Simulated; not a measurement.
{"formula": "Cu2P3O9", "space_group": "C2/m", "property": "a calculation that gave no result", "of": {"calculation": "a calculation of field gradients", "settings": {"element": "Cu", "spin_orbit": false}}, "method": {"name": "a calculation of field gradients, for the crystal as relaxed in r²SCAN+U (U = 3 eV on Cu)", "program": "dft"}, "notes": ["The remaining notes are on the crystal's structure and ground state.", "r²SCAN+U can choose the wrong magnetic order, or give one to a crystal that really has none.", "With a U, an order of the d orbitals can distort a crystal far more than it really does."], "caution": "The crystal's structure or ground state is in some doubt; see the notes after the results.", "structure": {"cell": {"a": 6.552, "b": 10.905, "c": 9.536, "beta": 96.39}, "sites": [["Cu", "4g", 0, 0.1454, 0], ["Cu", "4h", 0, 0.155, 0.5], ["P", "4i", 0.2448, 0, 0.753], ["P", "8j", 0.1305, 0.3665, 0.7459], ["O", "4i", 0.1105, 0, 0.8689], ["O", "4i", 0.1379, 0, 0.6035], ["O", "4i", 0.3047, 0, 0.3039], ["O", "8j", 0.1037, 0.3868, 0.2271], ["O", "8j", 0.1448, 0.2835, 0.6241], ["O", "8j", 0.2408, 0.3331, 0.8858]], "relaxed_in": "r²SCAN+U (U = 3 eV on Cu)", "starting_structure": "a calculated one from the Alexandria database"}, "ground_state": {"method": "r²SCAN+U", "program": "dft", "energy_above_hull_meV_per_atom": 64, "magnetic_order": "ferromagnetic", "kind_of_order_is_decided_in_this_method": false}, "notes_on_the_results": {"notes": ["The electrons settled in another state when they were calculated again.", "The remaining notes are on the crystal's structure and ground state.", "The crystal's relaxation moved far from the starting structure.", "The crystal's relaxation began in space group P6_3/mcm with 28 atoms in the primitive cell, and didn't keep that symmetry.", "The lowest calculated mixture of competing phases rests on the fitted energy of Cu, with which that metal's compounds are usually off by 0.1 eV for each of its atoms, and seldom by over 0.3. Alloys and other metal-rich compounds of Cu are left out in r²SCAN+U, and one of them might lower the mixture.", "The magnetic order is undecided, since the lowest states are too close to rank with confidence.", "The ground state's Fermi level lies about 0.2 eV above a gap of about 1.5 eV, with 2 electrons between them for every 28 atoms, and about 0.3 eV below a gap of about 2.2 eV, with 2 holes between them for every 28 atoms.", "The crystal comes out as a metal with its U, which suits insulators: a U favours moments, and an order of charges or orbitals that would open a gap can be missed."]}, "run_times": {"this_calculation": ["r²SCAN+U single point with electric field gradients (28 atoms, 288 k-points, spin-polarised): 2.3 min on 16 vCPUs (AMD EPYC)."]}}